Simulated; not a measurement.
{"material": "amorphous SiO₂/largely crystalline HfO₂ with an oxide layer of 50% W and 50% Yb, at 10.9×10¹⁴ cations/cm²", "family": "thinner and thicker dipole layers between amorphous silica and largely crystalline hafnia", "design": {"dopant": "Yb", "codopant": "W", "share": 50, "cations": 12}, "added_cations_1e14_per_cm2": {"W": 5.44, "Yb": 5.44}, "method": "Learned potentials made this structure. NEP89 quenched the two films, and PET-MAD relaxed them, and then, with every mass set to 25 u, melted the middle of the stack at 5000 K, held it at 3200 K for 4.5 ps, cooled it to 1400 K in 9 ps and then to 100 K, and relaxed it. r²SCAN in VASP at 420 eV (PAW, Γ point, dipole correction) then relaxed it for up to 12 steps, towards 0.12 eV/Å. Atoms tagged 0 stayed where the potentials put them, and those tagged 2 moved as one body. A threshold shift is the vacuum step of a blank, which is the same stack with a layer of HfO₂, less this stack's. The learned potential is poor for open 4f shells, so it melted Lu in place of Yb, and only the DFT relaxation tells the two apart. There Yb is trivalent, with its 4f electrons held in the core, so their levels are left out of the gap. Our DFT code has no PAW file of Eu, Gd or Yb with 4f in the core, so VASP calculated these cells. The undoped ones are our DFT code's. The blank's layer has as many cations as this one. What HSE06 adds to the blank is taken from a blank with eight. No cell was tested for whether bonds still join the silica to the hafnia.", "check_against_measurements": "At this dose the method failed its check. With La, Al and Y, mean shifts from the blank were 0.37 V off, where predicting no shift gives 0.29, though the three came out in the measured order. From the stack with no layer, which wasn't the check's zero, they were 0.20 V off. The measured values were interpolated or scaled from other doses, and the other elements and quantities are unchecked at this one. No measured shift was compared for W. No measured shift was compared for Yb.", "limits": "There is no silicon channel, gate metal or fixed charge, and the layer was put at the interface by hand. The potentials have no explicit long-range electrostatics. PET-MAD's energies favour large dipoles more than r²SCAN's do, so it probably exaggerates differences between layers. The slab's free faces can set its gap. The melt's height is fixed by an assumed volume for each oxide, which the added thickness mostly repeats.", "note": "This is one small glass. Its step scatters from glass to glass by 0.6 to 1.2 V, depending on the layer, so only the mean of many is a prediction. A state's shares are of its weight inside VASP's PAW spheres, and another division would give other shares.", "zero_of_the_shifts": "The blank only adds HfO₂ to HfO₂, which should shift nothing, yet its vacuum step lies 0.41 ± 0.05 V from that of the stack with no layer, for an unknown cause. So the zero of these shifts is unsure by about that much, and those from the blank were mostly more negative than the measured ones. This layer's mean shift is negative from the blank and positive from the stack with no layer, so the calculation doesn't show which way it moves a threshold.", "threshold_shift_of_all_cells_V": {"mean": -0.281, "standard_error": 0.092, "cells": 128, "mean_from_the_stack_with_no_layer": 0.129}, "r2SCAN": {"vacuum_step_hafnia_less_silica_eV": -1.665, "slab_gap_eV": 2.575, "highest_filled_state_shares": {"O": 0.88, "Si": 0.0, "Hf": 0.0, "W": 0.0, "Yb": 0.12}, "lowest_empty_state_shares": {"O": 0.2, "Si": 0.0, "Hf": 0.03, "W": 0.72, "Yb": 0.05}, "threshold_shift_V": 0.139, "largest_force_left_eV_per_angstrom": 0.365, "dopants": {"W": {"effective_coordination_number": 4.81, "oxygen_bond_angstrom": 1.86, "share_of_its_oxygens_on_Si": 0.1, "share_of_its_oxygens_on_Hf": 0.55}, "Yb": {"effective_coordination_number": 4.69, "oxygen_bond_angstrom": 2.181, "share_of_its_oxygens_on_Si": 0.41, "share_of_its_oxygens_on_Hf": 0.3}}, "Si_O_Si_bridges": 43, "oxygens_on_one_Si": 11, "O_O_bonds": 0}, "structure_from_the_learned_potentials": {"cell_angstrom": [10.5, 10.5, 32.0], "elements": "O O Si Si O O O O O Si O O O Si Si Si O O Si O Si O O Si O Si O Si O O O O O O O Si Si O Si O Si Si Si O O O Si Si O Si O O O O Si O O Si O O O O O O Si O O O O O Si O Hf O O O O Hf Hf Hf O O O O O Hf O Hf O Hf O O O O Hf Hf O O Hf O O O Hf Hf Hf O O O O Hf O O Hf O O Hf Hf O O O O O O O O Hf O Hf O O O O Hf O O O Hf Hf O Hf O O Hf O W O W Yb O W Yb O Yb O O O O O O O O Yb O O Yb O O O W O O O Yb W O O O O O O O W O", "tags": "010111000101001111101011001110110110000000100001010000011011101101010011221212221111212121112222121211121222112221121122122111121112122122211212111111111111111111111111111111111111111", "positions_angstrom": [[4.548, 9.423, 6.531], [9.777, 3.791, 9.496], [1.286, 8.733, 9.14], [2.337, 2.136, 9.436], [2.043, 0.381, 12.882], [2.607, 1.4, 10.816], [8.358, 1.677, 8.701], [8.595, 7.397, 7.995], [8.01, 4.345, 7.806], [4.703, 5.587, 10.352], [7.079, 8.586, 6.042], [1.862, 8.261, 12.976], [4.397, 6.359, 8.918], [4.321, 5.8, 7.422], [8.268, 2.354, 12.318], [1.288, 9.53, 12.168], [9.006, 8.839, 10.286], [9.245, 3.636, 11.944], [9.664, 4.728, 10.814], [0.946, 1.65, 8.683], [9.34, 7.433, 9.482], [2.76, 8.645, 8.453], [5.952, 1.362, 9.967], [2.829, 1.896, 12.412], [8.089, 6.135, 5.815], [7.242, 4.876, 6.462], [8.59, 0.904, 11.581], [5.56, 2.621, 10.905], [3.683, 6.449, 14.071], [6.336, 0.711, 5.559], [7.564, 9.049, 12.456], [3.313, 5.426, 11.293], [6.229, 2.314, 7.599], [6.834, 7.663, 15.133], [2.109, 3.402, 12.374], [0.662, 1.818, 7.073], [0.393, 9.435, 6.466], [3.767, 2.085, 8.533], [6.037, 2.273, 6.001], [2.039, 2.406, 6.497], [8.977, 3.139, 8.27], [6.831, 1.205, 8.599], [9.629, 6.346, 14.611], [0.237, 0.528, 6.166], [6.647, 10.227, 7.978], [4.456, 2.57, 5.86], [3.451, 2.866, 7.116], [8.769, 9.745, 11.704], [1.895, 8.942, 6.024], [1.994, 4.471, 11.144], [9.952, 2.892, 6.988], [6.951, 3.549, 5.49], [3.434, 4.455, 7.398], [9.718, 8.455, 5.872], [8.378, 7.651, 6.407], [5.121, 3.997, 10.124], [2.103, 3.713, 9.733], [3.227, 8.516, 6.879], [10.22, 9.667, 12.489], [0.63, 5.274, 11.262], [2.667, 4.115, 16.156], [3.613, 6.975, 6.551], [4.46, 2.38, 12.152], [5.656, 6.271, 11.424], [6.135, 9.835, 6.481], [8.864, 6.108, 10.357], [0.512, 7.299, 9.317], [4.58, 0.136, 18.809], [0.296, 9.447, 8.079], [5.799, 5.492, 6.856], [3.468, 2.818, 15.651], [1.52, 9.427, 10.576], [1.433, 0.117, 24.981], [5.268, 8.871, 24.502], [2.382, 6.921, 19.167], [0.065, 0.121, 26.454], [8.874, 1.857, 20.826], [9.27, 1.867, 26.081], [1.433, 7.117, 24.98], [9.27, 8.865, 26.084], [3.378, 5.668, 21.503], [3.881, 0.122, 22.495], [6.446, 0.107, 22.773], [5.803, 4.492, 20.645], [5.313, 7.12, 26.46], [7.661, 7.31, 21.188], [8.125, 0.117, 26.509], [5.073, 5.123, 22.44], [2.545, 1.867, 24.697], [7.728, 3.504, 21.141], [1.153, 3.678, 22.862], [1.024, 8.6, 20.75], [0.066, 7.12, 26.454], [8.125, 3.618, 26.508], [4.018, 8.866, 26.085], [6.682, 7.117, 24.986], [8.737, 2.684, 16.97], [0.018, 5.373, 24.496], [10.325, 9.014, 22.396], [7.793, 1.867, 24.697], [10.423, 0.956, 15.634], [6.29, 1.75, 20.705], [2.402, 3.736, 21.248], [1.433, 3.617, 24.98], [5.001, 9.084, 22.424], [8.124, 7.116, 26.51], [5.314, 0.119, 26.458], [7.794, 5.368, 24.696], [6.428, 5.093, 13.824], [4.89, 1.807, 22.281], [7.796, 8.866, 24.698], [5.314, 3.619, 26.46], [4.017, 5.366, 26.086], [0.951, 5.522, 20.886], [9.154, 7.26, 22.68], [4.018, 1.866, 26.086], [2.246, 5.267, 17.747], [6.188, 7.041, 22.664], [0.019, 8.871, 24.497], [5.267, 5.372, 24.502], [5.287, 3.085, 18.554], [0.065, 3.618, 26.452], [2.873, 3.618, 26.508], [6.716, 4.838, 17.066], [1.066, 0.122, 22.87], [10.397, 1.834, 22.323], [9.189, 3.594, 22.592], [6.682, 0.116, 24.986], [3.716, 8.111, 21.112], [9.104, 0.144, 22.583], [2.493, 3.789, 19.102], [2.873, 0.117, 26.508], [8.936, 4.857, 17.536], [0.018, 1.872, 24.495], [2.546, 8.867, 24.694], [6.487, 6.603, 19.528], [9.269, 5.367, 26.082], [6.682, 3.618, 24.986], [5.267, 1.872, 24.502], [10.118, 5.412, 22.446], [8.8, 8.913, 20.762], [2.872, 7.117, 26.507], [7.736, 0.171, 21.076], [2.545, 5.367, 24.695], [2.076, 7.137, 20.931], [3.864, 3.539, 22.755], [9.406, 1.002, 17.077], [7.107, 3.624, 15.116], [2.623, 9.04, 15.281], [2.277, 7.34, 14.675], [4.955, 8.088, 19.102], [2.938, 2.086, 14.215], [7.036, 7.06, 12.911], [3.626, 2.13, 20.714], [9.022, 5.064, 15.498], [0.186, 0.918, 18.274], [8.105, 2.265, 13.901], [8.38, 6.833, 17.647], [8.949, 6.384, 13.187], [6.876, 2.973, 11.721], [6.166, 1.356, 16.791], [4.553, 4.646, 13.317], [7.587, 0.596, 18.862], [6.46, 3.564, 22.84], [1.923, 0.447, 15.145], [7.82, 4.098, 19.126], [9.416, 7.728, 15.477], [1.078, 2.182, 20.726], [5.925, 1.298, 18.504], [4.442, 5.785, 18.264], [1.292, 7.166, 22.811], [0.299, 5.08, 17.885], [2.398, 1.689, 19.041], [5.941, 4.88, 18.723], [2.362, 6.837, 16.413], [0.77, 6.265, 14.433], [8.527, 9.912, 16.704], [6.35, 8.586, 17.583], [4.914, 3.334, 15.13], [8.472, 5.471, 21.132], [6.194, 8.991, 20.728], [7.789, 8.148, 16.528], [3.006, 1.6, 16.681]]}, "structure_after_r2SCAN": {"cell_angstrom": [10.5, 10.5, 32.0], "elements": "O O Si Si O O O O O Si O O O Si Si Si O O Si O Si O O Si O Si O Si O O O O O O O Si Si O Si O Si Si Si O O O Si Si O Si O O O O Si O O Si O O O O O O Si O O O O O Si O Hf O O O O Hf Hf Hf O O O O O Hf O Hf O Hf O O O O Hf Hf O O Hf O O O Hf Hf Hf O O O O Hf O O Hf O O Hf Hf O O O O O O O O Hf O Hf O O O O Hf O O O Hf Hf O Hf O O Hf O W O W Yb O W Yb O Yb O O O O O O O O Yb O O Yb O O O W O O O Yb W O O O O O O O W O", "tags": "010111000101001111101011001110110110000000100001010000011011101101010011221212221111212121112222121211121222112221121122122111121112122122211212111111111111111111111111111111111111111", "positions_angstrom": [[4.548, 9.423, 6.531], [9.794, 3.829, 9.463], [1.286, 8.733, 9.14], [2.34, 2.125, 9.431], [2.118, 0.411, 12.89], [2.599, 1.368, 10.797], [8.358, 1.677, 8.701], [8.595, 7.397, 7.995], [8.01, 4.345, 7.806], [4.743, 5.554, 10.324], [7.079, 8.586, 6.042], [1.986, 8.298, 12.891], [4.397, 6.359, 8.918], [4.321, 5.8, 7.422], [8.312, 2.348, 12.274], [1.344, 9.583, 12.149], [9.041, 8.869, 10.251], [9.196, 3.68, 11.873], [9.688, 4.767, 10.781], [0.946, 1.65, 8.683], [9.348, 7.455, 9.467], [2.76, 8.645, 8.453], [5.978, 1.344, 9.974], [2.842, 1.922, 12.373], [8.089, 6.135, 5.815], [7.242, 4.876, 6.462], [8.598, 0.925, 11.491], [5.577, 2.615, 10.87], [4.099, 6.477, 13.904], [6.336, 0.711, 5.559], [7.649, 9.048, 12.424], [3.376, 5.359, 11.28], [6.229, 2.314, 7.599], [7.431, 7.657, 14.98], [2.011, 3.349, 12.336], [0.662, 1.818, 7.073], [0.393, 9.435, 6.466], [3.767, 2.085, 8.533], [6.037, 2.273, 6.001], [2.039, 2.406, 6.497], [8.977, 3.139, 8.27], [6.831, 1.205, 8.599], [10.11, 6.342, 14.423], [0.237, 0.528, 6.166], [6.647, 10.227, 7.978], [4.456, 2.57, 5.86], [3.451, 2.866, 7.116], [8.828, 9.781, 11.664], [1.895, 8.942, 6.024], [2.014, 4.452, 11.143], [9.952, 2.892, 6.988], [6.951, 3.549, 5.49], [3.434, 4.455, 7.398], [9.718, 8.455, 5.872], [8.378, 7.651, 6.407], [5.211, 3.985, 10.046], [2.13, 3.703, 9.725], [3.227, 8.516, 6.879], [10.276, 9.723, 12.448], [0.664, 5.286, 11.206], [3.089, 4.211, 16.042], [3.613, 6.975, 6.551], [4.435, 2.43, 12.046], [5.754, 6.134, 11.433], [6.135, 9.835, 6.481], [8.851, 6.146, 10.367], [0.512, 7.299, 9.317], [5.254, 0.277, 18.593], [0.296, 9.447, 8.079], [5.799, 5.492, 6.856], [3.806, 2.883, 15.498], [1.538, 9.452, 10.554], [2.044, 0.324, 24.737], [5.879, 9.079, 24.257], [2.979, 7.118, 18.952], [0.676, 0.328, 26.209], [9.45, 2.062, 20.653], [9.881, 2.074, 25.837], [2.043, 7.325, 24.735], [9.881, 9.073, 25.839], [3.992, 5.876, 21.284], [4.52, 0.325, 22.32], [7.078, 0.313, 22.54], [6.383, 4.649, 20.473], [5.924, 7.328, 26.216], [8.285, 7.502, 20.955], [8.736, 0.324, 26.265], [5.665, 5.326, 22.226], [3.156, 2.074, 24.453], [8.326, 3.715, 20.941], [1.751, 3.898, 22.648], [1.635, 8.813, 20.518], [0.676, 7.327, 26.21], [8.736, 3.825, 26.264], [4.628, 9.073, 25.84], [7.292, 7.325, 24.742], [9.3, 2.811, 16.862], [0.629, 5.58, 24.252], [10.941, 9.222, 22.159], [8.404, 2.075, 24.453], [10.854, 1.052, 15.499], [6.882, 1.916, 20.456], [3.008, 3.931, 21.05], [2.043, 3.825, 24.736], [5.637, 9.299, 22.202], [8.735, 7.324, 26.266], [5.924, 0.326, 26.214], [8.405, 5.576, 24.452], [6.814, 5.118, 13.82], [5.485, 2.015, 22.058], [8.406, 9.074, 24.453], [5.924, 3.826, 26.216], [4.628, 5.574, 25.842], [1.554, 5.728, 20.688], [9.761, 7.462, 22.435], [4.629, 2.073, 25.842], [2.743, 5.429, 17.575], [6.812, 7.247, 22.432], [0.629, 9.079, 24.253], [5.878, 5.579, 24.258], [5.774, 3.259, 18.397], [0.676, 3.826, 26.208], [3.483, 3.825, 26.264], [7.244, 4.984, 16.897], [1.663, 0.327, 22.637], [10.983, 2.047, 22.106], [9.789, 3.815, 22.376], [7.293, 0.324, 24.742], [4.33, 8.342, 20.924], [9.719, 0.329, 22.349], [3.084, 3.98, 18.946], [3.484, 0.324, 26.264], [9.499, 4.931, 17.353], [0.629, 2.079, 24.251], [3.157, 9.075, 24.449], [7.0, 6.783, 19.368], [9.88, 5.574, 25.838], [7.292, 3.825, 24.742], [5.877, 2.08, 24.258], [10.716, 5.61, 22.218], [9.416, 9.108, 20.532], [3.483, 7.324, 26.263], [8.361, 0.354, 20.848], [3.156, 5.575, 24.451], [2.694, 7.341, 20.723], [4.478, 3.749, 22.532], [9.917, 1.102, 17.014], [7.454, 3.604, 15.111], [3.189, 9.062, 14.984], [2.668, 7.361, 14.466], [5.578, 8.355, 18.906], [3.133, 2.147, 14.143], [7.371, 6.976, 12.791], [4.187, 2.289, 20.538], [9.506, 5.1, 15.357], [0.787, 1.037, 18.134], [8.319, 2.215, 13.855], [8.959, 6.922, 17.538], [9.327, 6.45, 13.055], [6.83, 2.939, 11.818], [6.798, 1.678, 16.612], [4.998, 4.655, 13.15], [8.258, 0.81, 18.635], [7.065, 3.764, 22.624], [2.338, 0.434, 15.118], [8.335, 4.236, 18.938], [10.023, 7.737, 15.32], [1.638, 2.436, 20.532], [6.544, 1.524, 18.341], [4.948, 5.901, 18.031], [1.904, 7.382, 22.594], [0.825, 5.157, 17.802], [2.925, 1.891, 18.86], [6.463, 5.074, 18.552], [2.641, 6.96, 16.245], [1.231, 6.163, 14.188], [9.149, 9.945, 16.601], [6.928, 8.69, 17.372], [5.261, 3.318, 14.944], [9.086, 5.666, 20.891], [6.83, 9.202, 20.511], [8.397, 8.205, 16.351], [3.452, 1.674, 16.577]]}, "run_times": ["melt and quench of 2 cells with the learned potential PET-MAD, 64 runs (183 atoms): 2,363 to 5,221 s each on 4 vCPUs (AMD EPYC, Intel Xeon).", "r²SCAN relaxation in VASP, 128 runs (183 atoms): 1,918 to 6,652 s each on 16 vCPUs (AMD EPYC, Intel Xeon).", "HSE06 single point in VASP, 4 runs (183 atoms): 1,917 to 3,871 s each on 16 vCPUs (AMD EPYC)."]}